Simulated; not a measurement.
{"formula": "BaSr5Zn4", "space_group": "P4/mmm", "property": "orbital make-up of the electronic states", "method": {"name": "r²SCAN, with Löwdin's projections of the states", "program": "our DFT code", "known_error": "In our tests on 61 crystals, our DFT code and VASP agreed within 0.05 eV on a centre and 1 point on a share nine times in ten, but another choice of orbitals often changes a share by 10 to 60% of itself, and typically moves a centre by 0.1 eV, or by 0.3 for an early metal's d and 0.7 for a metal's p."}, "notes": ["Our DFT code projects the states on free atoms' orbitals, made orthogonal by Löwdin's method, and our own script averages over energy, so counts and shares are approximate.", "A shell's centre is the mean energy of the middle 80% of its filled states, over all its element's atoms, and its marks are the means around their 10% and 90% points. Its count includes its share of the bonds, so a formally empty shell has one too.", "In our tests against measurement (in arXiv:1505.05245 and arXiv:2007.11150), r²SCAN put the d states of Zn and Cd 1.6 to 3.2 eV too high.", "Energies are from the Fermi level, and states are counted down to −17 eV. A shell may have gaps between its marks, so its centre is a mean and needn't be a level. Weight in a distant band can pull a mark far out, and the centre too.", "Densities of states are of both spins, and are converged to about 5%, except beside narrow peaks and in dips. Those at the Fermi level are averaged over about 0.1 eV, so beside a steep edge they take in its tail.", "The rest of the states lies in shells that aren't named, such as most elements' outer s, or in no orbital, as between the atoms. Most metals' empty p shells aren't projected on, so their neighbours' counts and shares take in part of that weight.", "The empty d shells of Ba and Sr are projected on for the shares, and not for the counts.", "The d shells of Ba and Sr are wide enough to take in part of the neighbours' states, so their weight at the Fermi level can be too high.", "These states are calculated without spin–orbit coupling, which would split Ba 5p."], "caution": "The crystal's structure or ground state is in some doubt; see the notes after the results.", "values": {"filled_shells": {"Ba 5p": {"electrons_per_atom": 6.0, "centre_eV": -14.62, "lower_mark_eV": -15.0, "upper_mark_eV": -14.4}, "Zn 3d": {"electrons_per_atom": 10.0, "centre_eV": -7.17, "lower_mark_eV": -7.2, "upper_mark_eV": -7.1}}, "states_at_the_fermi_level_per_eV_per_atom": 0.76, "mean_states_per_eV_per_atom_in_ranges_from_the_fermi_level": {"−1.5 to 0 eV": 0.69, "−0.3 to 0 eV": 0.84, "0 to 0.3 eV": 0.79, "0 to 1.5 eV": 0.78}, "shares_at_the_fermi_level_percent": {"Sr 4d": 49, "Ba 5d": 19, "the rest": 32}, "states_at_the_fermi_level_per_eV_per_atom_of_its_element": {"Ba 5d": 1.43, "Sr 4d": 0.74, "Zn 3d": 0.004}}, "structure": {"cell": {"a": 3.942, "c": 22.458}, "sites": [["Ba", "1a", 0, 0, 0], ["Sr", "1d", 0.5, 0.5, 0.5], ["Sr", "2h", 0.5, 0.5, 0.1596], ["Sr", "2h", 0.5, 0.5, 0.3288], ["Zn", "2g", 0, 0, 0.2414], ["Zn", "2g", 0, 0, 0.4153]], "relaxed_in": "r²SCAN", "starting_structure": "a calculated one from the Alexandria database"}, "ground_state": {"method": "r²SCAN", "program": "our DFT code", "energy_above_hull_meV_per_atom": 38, "magnetic_order": "ferromagnetic", "kind_of_order_is_decided_in_this_method": false}, "notes_on_the_results": {"notes": ["Within 1.5 eV of the Fermi level the density of states, per eV and atom and averaged over about 0.1 eV, is highest (1.08) at −0.55 eV. Within 1.5 eV of the Fermi level it is lowest (0.31) at the lower end of that range.", "The remaining notes are on the crystal's structure and ground state.", "The magnetic order is undecided, since the lowest states are too close to rank with confidence. DFT often gives a metal weak moments that the real one lacks, so this one's may not be real."]}, "run_times": {"this_property": ["Our DFT code, r²SCAN single point with density of states, 6 runs (10 atoms, 867-point k-mesh for the density of states, spin-polarised): from 71 s (243 k-points) to 2.4 min (588 k-points) on 16 vCPUs (AMD EPYC), summing to 11 min.", "Of these, the runs added for the analysis of the shells (methods run: r²SCAN) used 90 vCPU-minutes.", "Of these, the runs added for the analysis of the Fermi level (methods run: r²SCAN) used 80 vCPU-minutes.", "A calculation may also rest on runs that weren't added for it."]}}